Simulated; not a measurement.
{"formula": "Mg3Au", "space_group": "P-3c1", "property": "surface energy and work function", "of": {"face": "(1 0 -1 0)", "termination": "Mg, with MgAu at 0.21 Å beneath it as cut"}, "method": {"name": "r²SCAN on a slab", "program": "dft", "known_error": "In our r²SCAN tests, work functions were 0.2 eV too low on average and up to 0.7 (37 faces of 16 crystals), and five elements' mean surface energies within 21% of measurement; compounds' are untested."}, "notes": ["The surface stress is rough: in our test on one face of a metal, it went from 0.8 to 1.9 N/m with the mesh and the thickness.", "The cut breaks 23.4 Mg–Mg (3.00 to 3.24 Å) and 17.5 Mg–Au (2.72 to 3.00 Å) bonds per nm², for the two new faces together.", "The slab is bare and stoichiometric. A learned potential (PET-OMat) chose its cut and starting positions, from which r²SCAN relaxed it. A reconstruction may have been missed, and no other thickness was tried.", "The values leave out spin–orbit coupling."], "structure": {"cell": {"a": 8.058, "c": 8.49}, "sites": [["Mg", "2a", 0, 0, 0.25], ["Mg", "4d", "1/3", "2/3", 0.1848], ["Mg", "12g", 0.0536, 0.3662, 0.4216], ["Au", "6f", 0.661, 0, 0.25]], "relaxed_in": "r²SCAN", "starting_structure": "a measured one from the Crystallography Open Database", "slab": {"atoms": 48, "thickness_A": 14.0, "surface_cell": {"a": 8.06, "b": 8.49, "gamma": 90.0}}}, "values": {"surface_energy_J_per_m2": 0.95, "work_function_eV": 3.91, "tensile_surface_stress_averaged_over_directions_N_per_m": 0.8, "outer_atoms_move_out_from_slab_middle_A": {"Mg": -0.25}}, "ground_state": {"method": "r²SCAN", "program": "dft", "energy_above_hull_meV_per_atom": 0, "magnetic_order": "none"}, "run_times": {"this_property": ["The learned potential PET-OMat, first guess at the structure, which DFT may not use (24 atoms): 10 s on 4 vCPUs (AMD EPYC).", "The learned potential PET-OMat, screening and relaxations of candidate slabs, 3 runs (at most 112 atoms): from 2.2 min (1 face) to 9.3 min (12 faces) on 16 vCPUs (AMD EPYC), summing to 15 min.", "r²SCAN relaxation in a fixed cell, 5 runs (cell with vacuum): from 24 s (48 atoms, 25 k-points, 4 steps) to 2.8 min (96 atoms, 10 k-points, 5 steps) on 16 vCPUs (AMD EPYC), summing to 7.3 min.", "r²SCAN single point, 9 runs: from 18 s (24 atoms, 392 k-points) to 3.4 min (96 atoms, 21 k-points, cell with vacuum) on 16 vCPUs (AMD EPYC), summing to 12 min.", "Together these used 9.2 vCPU-hours.", "These runs were for 5 cuts of its faces together."]}}